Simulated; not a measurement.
{"formula": "Rb3Dy2TmS6", "space_group": "C2/m", "property": "refractive index and optical absorption", "method": {"name": "r²SCAN+rVV10 by independent particles, moved to HSE06's gap, without excitons, local fields, phonons or spin–orbit coupling", "program": "our DFT code", "known_error": "We have no test with 4f electrons held in the core, and in our tests on 54 other crystals with direct gaps over 1.2 eV, it missed the refractive index measured below the gap by 3% on average."}, "notes": ["The 4f electrons of Dy and Tm are held in the core, so every transition from or to them is missing, and the real crystal can absorb light below these onsets.", "The onsets share the error of HSE06's gap. In our tests on six semiconductors with 4f electrons in the core, HSE06's gap was narrower than the measured one, mostly an edge of absorption, by 0.35 eV on average and by up to 0.6.", "Coordinates of k are in the reciprocal axes of the conventional cell.", "The remaining notes are on the crystal's structure and ground state.", "Dy and Tm are calculated as trivalent, with their 4f electrons held in the core, so those moments and levels are left out. Their PAW files are pslibrary's, regenerated with an added f projector that was set by agreement with VASP.", "Tm's empty 4f level may really lie below the conduction band, and narrow the gap.", "The gap in r²SCAN+rVV10 is usually too narrow, unless a real 4f level lies inside it."], "structure": {"cell": {"a": 6.957, "b": 12.05, "c": 7.952, "beta": 106.96}, "sites": [["Rb", "2a", 0, 0, 0], ["Rb", "4g", 0, 0.3326, 0], ["Dy", "4h", 0, 0.1666, 0.5], ["Tm", "2d", 0, 0.5, 0.5], ["S", "4i", 0.2345, 0, 0.6931], ["S", "8j", 0.2292, 0.335, 0.6928]], "relaxed_in": "r²SCAN+rVV10", "starting_structure": "a calculated one from the Alexandria database"}, "values": {"refractive_index_at_long_wavelengths": 2.15, "electronic_permittivity": 4.62, "refractive_index_at_589_nm": 2.24, "refractive_index_at_589_nm_by_polarisation": {"perpendicular to the ab plane": 2.17, "along b": 2.28, "along a": 2.28}, "birefringence_at_long_wavelengths": 0.083, "birefringence_at_589_nm": 0.105, "abbe_number": 16, "onset_of_direct_absorption_at_1_per_μm_eV": 3.91, "onset_above_band_gap_eV": 0.7, "onset_of_direct_absorption_at_10_per_μm_eV": 3.97, "direct_absorption_at_589_nm_per_μm": 0, "efficiency_of_an_ideal_solar_cell_0.5_μm_thick_by_direct_absorption_percent": 0.1}, "ground_state": {"method": "r²SCAN+rVV10", "program": "our DFT code", "energy_above_hull_meV_per_atom": 0, "magnetic_order_without_4f_moments": "none"}, "notes_on_the_results": {"notes": ["Every transition is moved up by 0.63 eV, which makes the least direct gap 3.63 eV, as in HSE06. The band gap in HSE06 is 3.21 eV, and without phonons nothing is absorbed between the two.", "The transition across r²SCAN+rVV10's least direct gap, at a point near k = (0.5, 0.39, −0.5), is forbidden or nearly so: its Kane energy 2|p|²/m is under 0.01 eV. The first transition at that point whose mean Kane energy is 1 eV or more lies 0.33 eV higher.", "Up to 11 eV, the mean ε₂, smoothed by 0.1 eV, has peaks of 6.8 at 4.7 eV, 7.3 at 7.2 eV and 7.1 at 8.0 eV."]}, "run_times": {"this_property": ["Our DFT code, HSE06 single point with band energies (12 atoms, 30 k-points, bands at 5 k-points): 3.9 min on 16 vCPUs (Intel Xeon).", "Our DFT code, r²SCAN+rVV10 single point with independent-particle optics (12 atoms, 63 k-points, 121 bands, k·p interpolation between the k-points): 2.8 min on 4 vCPUs (Intel Xeon).", "Our DFT code, r²SCAN+rVV10 single point with independent-particle optics (12 atoms, 63 k-points, 1 k-point for the optics, 41 empty bands): 61 s on 4 vCPUs (Intel Xeon).", "Together these used 78 vCPU-minutes."]}}